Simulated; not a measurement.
{"formula": "CsLiTlBr3", "space_group": "P2_1/m", "property": "effective masses", "method": {"name": "r²SCAN+rVV10 without spin–orbit coupling or phonons, as the bare bands' conductivity masses, averaged over each edge's carriers at 300 K", "program": "The DFT code and BoltzTraP2 26.3.1"}, "notes": ["A carrier's mass is the harmonic mean over directions.", "The distance to the next band is the least at one k-point, among the states within 0.1 eV of the edge.", "Spin–orbit coupling on its heavy atoms can change the masses markedly.", "Coordinates of k are in the reciprocal axes of the conventional cell.", "The remaining notes are on the crystal's structure and ground state.", "Without spin–orbit coupling, the gap in r²SCAN+rVV10 of a halide of Tl or Pb is typically about 10% too narrow.", "With spin–orbit coupling a gap in r²SCAN+rVV10 is usually too narrow, so it needn't be nearer the real one than the gap without."], "caution": "Some of these results are doubtful; see the notes after them.", "values": {"electron_mass_mₑ": 0.91, "electron_masses_by_direction_mₑ": {"at 5° from the normal to the bc plane": 0.66, "along b": 0.79, "at 5° from c": 2.0}, "electron_density_of_states_mass_mₑ": 0.93, "effective_density_of_conduction_states_at_300_K_per_cm3": 2.2e+19, "conduction_bottom_at": "zone-boundary point k = (0.5, 0, −0.5)", "distance_to_the_next_conduction_band_eV": 0.49, "hole_mass_mₑ": 5.5, "hole_masses_by_direction_mₑ": {"along b": 3.3, "at 15° from [101]": 5.2, "at 17° from [10−1]": 19}, "hole_density_of_states_mass_mₑ": 6.8, "effective_density_of_valence_states_at_300_K_per_cm3": 4.4e+20, "valence_top_at": "near k = (0, 0.17, 0)", "distance_to_the_next_valence_band_eV": 0.08}, "structure": {"cell": {"a": 10.081, "b": 4.481, "c": 10.356, "beta": 100.14}, "sites": [["Cs", "2e", 0.2078, 0.25, 0.166], ["Li", "2e", 0.6008, 0.25, 0.0886], ["Tl", "2e", 0.1644, 0.25, 0.6417], ["Br", "2e", 0.4964, 0.25, 0.8447], ["Br", "2e", 0.8477, 0.25, 0.1155], ["Br", "2e", 0.8504, 0.25, 0.5861]], "relaxed_in": "r²SCAN+rVV10", "starting_structure": "a calculated one from the Alexandria database"}, "ground_state": {"method": "r²SCAN+rVV10", "program": "dft", "energy_above_hull_meV_per_atom": 48, "magnetic_order": "none"}, "notes_on_the_results": {"on_the_method": {"known_error": "We have no test on bands as narrow as its holes', whose masses depend strongly on the functional, and whose real carriers often hop as small polarons."}}, "run_times": {"this_property": ["r²SCAN+rVV10 single point with band energies, 5 runs (12 atoms, 24 k-points): from 9 s (bands at 39 k-points) to 32 s (bands at 320 k-points) on 16 vCPUs (Intel Xeon), summing to 1.8 min.", "r²SCAN+rVV10 single point with band energies (12 atoms, 24 k-points, bands at 1 k-point): 14 s on 4 vCPUs (Intel Xeon).", "BoltzTraP2, band interpolation and Boltzmann transport (12 atoms, 4 bands, 531 irreducible k-points): 3 s on 4 vCPUs (Intel Xeon).", "Together these used 29 vCPU-minutes."]}}